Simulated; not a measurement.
{"formula": "Rb3AlO3", "space_group": "C2/m", "property": "lattice thermal conductivity", "of": {"temperature_K": 600}, "method": {"name": "the phonons' Boltzmann equation with three-phonon, four-phonon and isotope scattering, and wave-like tunnelling between branches, on forces from r²SCAN", "program": "The DFT code, phono3py 4.13 and FourPhonon 1.3, with our own scripts for the force constants", "known_error": "In our tests near 300 K, some in PBEsol, crystals that were too anharmonic for this method or had imaginary modes came out at 0.3 to 4 times the measured value."}, "notes": ["The crystal is taken as perfectly ordered, and any mixing of its elements on one kind of site, as in a solid solution, would usually lower the conductivity, and greatly if their masses differ widely.", "An element's sites are numbered in the order in which the structure lists them.", "Wavevectors q are in the reciprocal axes of the conventional cell. After ≡ comes the shortest equivalent one.", "The remaining notes are on the crystal's structure and ground state.", "The gap in r²SCAN is typically 20 to 30% too narrow, by our tests."], "caution": "Some of these results are doubtful; see the notes after them.", "structure": {"cell": {"a": 7.27, "b": 11.414, "c": 6.773, "beta": 104.38}, "sites": [["Rb", "4g", 0, 0.1974, 0], ["Rb", "4h", 0, 0.268, 0.5], ["Rb", "4i", 0.3701, 0, 0.1528], ["Al", "4i", 0.1566, 0, 0.6457], ["O", "4i", 0.0979, 0, 0.3662], ["O", "8j", 0.226, 0.3735, 0.2387]], "relaxed_in": "r²SCAN", "starting_structure": "a calculated one from the Materials Project"}, "values": {"conductivity_W_per_m_K": null}, "ground_state": {"method": "r²SCAN", "program": "dft", "energy_above_hull_meV_per_atom": 0, "magnetic_order": "none"}, "notes_on_the_results": {"notes": ["The conductivity isn't settled, since at 600 K the calculated widths of its phonons are on average 13.9% of their frequencies, and we trust this perturbation theory only up to 8%. Without four-phonon scattering, whose calculated rates are unsure once they are so high, the mean width would be 8.6%. The fitted force constants give no imaginary phonon.", "The solution itself came to 0.68 W/(m K), as a mean over directions. That and the figures below may be far off, and count as no values. In our tests, crystals that were too anharmonic mostly came out at 0.4 to 0.9 times their measured conductivities, but CuI at 4 times. The force constants were fitted to the forces in 100 randomly displaced supercells, with Born charges found by perturbation theory with r²SCAN.", "By direction, the solution came to 0.76 W/(m K) along a, 0.57 along b and 0.64 along c, and its principal values are 0.57, 0.58 and 0.89. The lowest lies along b.", "The heat capacity is 2.02 MJ/(m³ K). In displacements as large as classical thermal motion's, the cubic forces are 26% of the harmonic ones. The strongest bonds set that figure, which says little of a loosely held atom. Over all the modes, most of which carry little heat, the phonons' widths are on average 13.9% of their frequencies, and would be 8.6% without four-phonon scattering. Four-phonon collisions make 31% of the scattering of those that carry the heat.", "Half of the heat is carried by phonons below 44 cm⁻¹, and nine tenths below 464, in a spectrum that reaches 783 and whose widest gap runs from 511 to 604. Half is carried by free paths of over 1.7 nm, in modes that hold 1.8% of the heat capacity. Half is carried by phonons that are faster than 2.0 km/s, and half by those that live longer than 0.96 ps. These medians follow whichever modes still carry the heat, so more scattering can raise them.", "By frequency, in steps of 100 cm⁻¹ from zero, the shares of the heat are 72, 8, 2, 8, 2, 0, 3 and 5%. By branch, counted from the lowest at each wavevector, the first 6 carry 17, 27, 13, 3, 3 and 2%, and the other 36 together 36%.", "These are the 8 modes with the largest shares of the heat on this mesh of 630 wavevectors, each with its number of equivalent wavevectors, its frequency, speed and lifetime, and their joint share: branch 2 at q = (0, 0, 1/9), ×2, 15 cm⁻¹, 2.8 km/s, 12 ps, 2.3%; branch 2 at q = (0, 1/5, 1/9), ×4, 18 cm⁻¹, 2.3 km/s, 10 ps, 2.3%; branch 3 at q = (0, 1/5, 0), ×2, 23 cm⁻¹, 3.9 km/s, 5.5 ps, 2.1%; branch 3 at q = (0, 0, 1/9), ×2, 22 cm⁻¹, 3.9 km/s, 6.0 ps, 2.1%; branch 2 at q = (1/7, 1/5, −1/9), ×4, 22 cm⁻¹, 3.0 km/s, 4.5 ps, 1.8%; branch 2 at q = (1/7, 1/5, 0), ×4, 21 cm⁻¹, 2.3 km/s, 7.3 ps, 1.8%; branch 2 at q = (1/7, 0, 0), ×2, 17 cm⁻¹, 2.7 km/s, 8.0 ps, 1.7%; branch 3 at q = (0, 1/5, 1/9), ×4, 30 cm⁻¹, 3.7 km/s, 2.7 ps, 1.6%. The modes nearest Γ also stand for the longer waves that the mesh misses, so their shares, and those of the lowest frequencies, depend on the mesh. The four-phonon rates are sampled at random, so the lifetime and share of a mode that is scattered mostly that way can be far off.", "It would be 28% higher without four-phonon scattering, the same with one isotope of each element, and the same by relaxation times, which treat every collision as resisting the flow. Tunnelling between modes gives 50% of it, or 0.34 W/(m K), which is left out of the shares of the heat above. Our own correction for the longest sound waves, which phono3py's mesh samples poorly, gives 5% of the conductivity. In grains of 100 nm, whose walls scatter every phonon, it is 0.66 W/(m K), or 97% as much. That includes 0.34 W/(m K) of tunnelling, which was calculated again with the walls' scattering added to the modes' widths. Of the heat in those grains, tunnelling aside, half is carried below 46 cm⁻¹ and nine tenths below 467, and the lowest three branches carry 54%. With tunnelling, the conductivity within such a grain is 0.74 W/(m K) along a, 0.55 along b and 0.62 along c. Tunnelling isn't calculated again for the mean values without four-phonon scattering and with one isotope of each element, but is held at 0.34 W/(m K).", "By the fitted force constants, the lowest optical mode at Γ is 45 cm⁻¹, with 97% of its kinetic energy on Rb (45% on Rb3 and 30% on Rb1); and the lowest mode of the waves that double the cell, at the zone-boundary point q = (1, 0, 0) ≡ (0, 1, 0), is 6 cm⁻¹, with 81% of its kinetic energy on Rb (53% on Rb2 and 18% on Rb1) and 18% on O (11% on O2). Under 40 cm⁻¹ the fit can be off by tens of cm⁻¹, and can hide a weak instability. A mode can be low because its atoms are heavy, so these shares needn't show which atom is held most loosely.", "At 600 K its phonons are strongly damped. Heat then also shifts their frequencies, which is left out, and can change the value by a third or more.", "Its harmonic spectrum, by frozen waves, leaves it unsettled whether any mode is imaginary. The lowest came out at 9i cm⁻¹ at the zone-boundary point q = (1, 0, 0) ≡ (0, 1, 0).", "The remaining notes are on the crystal's structure and ground state.", "Learned potentials relaxed some other structures of this formula and put them higher, and DFT didn't calculate them, so one may still be lower."]}, "run_times": {"this_property": ["Drawing of randomly displaced supercells: 2 s on 4 vCPUs (AMD EPYC).", "r²SCAN single point, 91 runs: from 7 s (42 atoms, 4 k-points) to 92 s (70 atoms, 2×2×2 k-mesh) on 4 vCPUs, summing to 37 min.", "r²SCAN single point, 13 runs: from 6 s (42 atoms, 2×2×2 k-mesh) to 21 s (70 atoms, 4 k-points) on 16 vCPUs, summing to 2.4 min.", "r²SCAN DFPT permittivity and Born charges with their ground state (14 atoms, 32 k-points, further k-points of its own for the field's response): 11 s on 16 vCPUs (AMD EPYC).", "phono3py and FourPhonon, phonon Boltzmann transport with three-phonon scattering and randomly sampled four-phonon processes, after a fit of force constants to given forces (14 atoms, 630 three-phonon q-points): 10 min on 16 vCPUs (AMD EPYC).", "Together these used 5.9 vCPU-hours."]}}